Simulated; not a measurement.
{"formula": "ScNiZn4", "space_group": "C2/m", "property": "electric field gradients and quadrupole couplings", "method": {"name": "r²SCAN", "program": "our DFT code", "known_error": "In our tests on 74 crystals, 83 quadrupole couplings of various elements lay typically 10% from the measured ones, and within 25% four times in five, though small ones can be far off."}, "notes": ["The gradients are for atoms at rest. Vzz is the tensor's principal value of largest size. A coupling is the size of eQVzz/h, for the isotope's tabulated quadrupole moment Q (Stone, IAEA, INDC(NDS)-0833, 2021). A site's number counts its element's sites in the structure's order.", "The gradient at Ni is less sure than the known error says. In our repeats of gradients over 0.3 × 10²¹ V/m² that passed our other checks, our DFT code's and VASP's sizes differed by over a quarter at 17 of 48 sites of Ni and 12 of 44 of Ir, against 4% of all others."], "caution": "Some of these results are doubtful; see the notes after them.", "values": {"sites": {"Sc": {"Vzz_1e21_V_per_m2": 3.4, "asymmetry": 0.35, "Vzz_axis": "at 78° to its shortest bond (to Ni)", "isotope": "45Sc", "quadrupole_coupling_size_MHz": 18.1, "highest_NQR_line_MHz": 3.83}, "Ni": {"Vzz_1e21_V_per_m2": 1.85, "asymmetry": 0.72, "isotope": "61Ni", "quadrupole_coupling_size_MHz": 7.23, "highest_NQR_line_MHz": 3.91}, "Zn1": {"Vzz_1e21_V_per_m2": -6.14, "asymmetry": 0.37, "isotope": "67Zn", "quadrupole_coupling_size_MHz": 18.1, "highest_NQR_line_MHz": 5.3}, "Zn2": {"Vzz_1e21_V_per_m2": -2.42, "asymmetry": 0.48, "isotope": "67Zn", "quadrupole_coupling_size_MHz": 7.13, "highest_NQR_line_MHz": 2.05}, "Zn3": {"Vzz_1e21_V_per_m2": 3.69, "asymmetry": 0.42, "isotope": "67Zn", "quadrupole_coupling_size_MHz": 10.9, "highest_NQR_line_MHz": 3.16}}}, "structure": {"cell": {"a": 11.866, "b": 5.215, "c": 6.186, "beta": 109.27}, "sites": [["Sc", "4i", 0.1859, 0, 0.3526], ["Ni", "4i", 0.4052, 0, 0.6411], ["Zn", "4g", 0, 0.2539, 0], ["Zn", "4i", 0.2868, 0, 0.9047], ["Zn", "8j", 0.0948, 0.248, 0.6911]], "relaxed_in": "r²SCAN", "starting_structure": "a calculated one from the Alexandria database"}, "ground_state": {"method": "r²SCAN", "program": "our DFT code", "energy_above_hull_meV_per_atom": 68, "magnetic_order": "none"}, "notes_on_the_results": {"notes": ["At Ni, Zn1, Zn2 and Zn3, a coarser mesh of k-points may change the gradient by up to a quarter, or by 0.04 × 10²¹ V/m² where it is small.", "The remaining notes are on the crystal's structure and ground state.", "The crystal lies 68 meV per atom above another structure of this formula, one from our own calculations in space group P-62m."]}, "run_times": {"this_property": ["Our DFT code, r²SCAN single point with electric field gradients, 2 runs (12 atoms): 10 s (480 k-points) and 41 s (1,056 k-points) on 16 vCPUs."]}}